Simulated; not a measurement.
{"formula": "CaAg4F6", "space_group": "P1", "property": "Bader charges", "method": {"name": "r²SCAN, with Bader's analysis of the density", "program": "our DFT code", "known_error": "In our tests on over 100 crystals, our DFT code's and VASP's mean charges of an element differed by 0.01 e in the median, and by about 0.3 e at most, in perchlorates, where our DFT code's match a calculation with all the electrons."}, "notes": ["Sites are numbered by element in the order of the structure's list, and are given only where an element's atoms differ by 0.05 e or more.", "A Bader charge is not an oxidation state: in a salt it's usually smaller, and in an alloy it also counts how the atoms share the space.", "Our own script averages the atoms' charges, and gives any maximum of the density on a bond between two like atoms of a non-metal or metalloid to those atoms.", "The remaining notes are on the crystal's structure and ground state.", "r²SCAN puts Cu's and Ag's filled d levels too high, so such a compound's gap is typically 1 to 2 eV too narrow, and can close."], "caution": "The crystal's structure or ground state is in some doubt; see the notes after the results.", "structure": {"cell": {"a": 3.437, "b": 6.645, "c": 7.071, "alpha": 94.15, "beta": 100.74, "gamma": 92.84}, "sites": [["Ag", "1a", 0, 0, 0], ["Ag", "1a", -0.1061, 0.3175, 0.67], ["Ag", "1a", 0.5626, 0.6066, 0.9673], ["Ag", "1a", 0.6394, 0.2778, 0.2509], ["Ca", "1a", 0.3336, 0.808, 0.514], ["F", "1a", -0.1791, 0.0037, 0.4287], ["F", "1a", 0.0619, 0.3574, 1.0188], ["F", "1a", 0.4541, 0.0646, 0.7659], ["F", "1a", 0.2067, 0.7574, 0.1833], ["F", "1a", 0.2684, 0.4583, 0.4538], ["F", "1a", 0.9, 0.7034, 0.7103]], "relaxed_in": "r²SCAN", "starting_structure": "a calculated one from the Alexandria database"}, "values": {"mean_charges_e": {"Ag": 0.73, "Ca": 1.68, "F": -0.77}, "charges_of_unlike_sites_e": {"F1": -0.79, "F2": -0.73, "F3": -0.77, "F4": -0.74, "F5": -0.77, "F6": -0.8}, "mean_basin_volumes_Å3": {"Ag": 17.5, "Ca": 11.5, "F": 12.7}}, "ground_state": {"method": "r²SCAN", "program": "our DFT code", "energy_above_hull_meV_per_atom": 52, "magnetic_order": "none"}, "notes_on_the_results": {"notes": ["The remaining notes are on the crystal's structure and ground state.", "The crystal's relaxation moved far from the starting structure."]}, "run_times": {"this_property": ["Our DFT code, r²SCAN single point with Bader charges (11 atoms, 264 k-points): 18 s on 16 vCPUs (AMD EPYC)."]}}